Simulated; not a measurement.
{"formula": "HfZrTiNi3PdAs4", "space_group": "Pm", "property": "plasma frequency and Fermi velocity", "method": {"name": "r²SCAN", "program": "The DFT code and BoltzTraP2 26.3.1", "known_error": "In our tests on 28 metals, its plasma frequencies missed the measured ones by 13% in the median and were mostly too high, most of all in the magnets Fe and FeSn, at 1.7 and 2.6 times the measured."}, "notes": ["BoltzTraP2 interpolated the bands from 819 irreducible k-points. The sums over the Fermi surface are at 300 K, without spin–orbit coupling. The plasma frequency is Drude's, unscreened. All electrons are taken to have one mean free path λ, which isn't calculated. Correlations that make electrons heavier are left out."], "caution": "Some of these results are doubtful; see the notes after them.", "structure": {"cell": {"a": 6.324, "b": 3.774, "c": 7.366, "beta": 91}, "sites": [["Hf", "1a", 0, 0, 0], ["Zr", "1b", 0.0696, 0.5, 0.3726], ["Ti", "1a", 0.5008, 0, 0.8731], ["Ni", "1a", 0.3855, 0, 0.2482], ["Ni", "1b", 0.177, 0.5, 0.7491], ["Ni", "1b", 0.675, 0.5, 0.1285], ["Pd", "1a", 0.9034, 0, 0.6247], ["As", "1a", 0.315, 0, 0.5697], ["As", "1a", 0.7569, 0, 0.3048], ["As", "1b", 0.3026, 0.5, 0.0589], ["As", "1b", 0.7661, 0.5, 0.814]], "relaxed_in": "r²SCAN", "starting_structure": "a calculated one from the Open Quantum Materials Database"}, "values": {"plasma_frequency_eV": 0.89, "rms_fermi_velocity_1e5_m_per_s": 2.16, "resistivity_times_mean_free_path_1e-16_ohm_m2": 145, "lowest_plasma_frequency_eV": 0.69, "highest_plasma_frequency_eV": 1.02, "resistivity_times_mean_free_path_along_best_axis_1e-16_ohm_m2": 107, "resistivity_times_mean_free_path_along_worst_axis_1e-16_ohm_m2": 235}, "ground_state": {"method": "r²SCAN", "program": "dft", "energy_above_hull_meV_per_atom": 31, "magnetic_order": "none"}, "notes_on_the_results": {"notes": ["The plasma frequency is 1.02 eV along b, 0.91 at 7° from [101] and 0.69 at 2° from [10−1], with a root mean square of 0.89. On their own k-mesh, these sums have 0.10 states per eV and atom at the Fermi level.", "The resistivity times λ is 107 × 10⁻¹⁶ Ω m² along b, 143 at 8° from [101] and 235 along [10−1], with a harmonic mean of 145.", "In this method it has few carriers, whose number rests on a slight overlap of the bands, so these figures are only rough."]}, "run_times": {"this_property": ["r²SCAN single point with band energies, 5 runs (11 atoms, 270 k-points): from 21 s (bands at 124 k-points) to 93 s (bands at 819 k-points) on 16 vCPUs (Intel Xeon), summing to 4.9 min.", "BoltzTraP2, band interpolation and Boltzmann transport, 3 runs (11 atoms, 5 bands): from 3 s (124 irreducible k-points) to 5 s (819 irreducible k-points) on 4 vCPUs (AMD EPYC), summing to 13 s.", "Together these used 79 vCPU-minutes."]}}